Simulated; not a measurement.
{"formula": "Rb6RuF12", "space_group": "R-3", "property": "refractive index and optical absorption", "method": {"name": "r²SCAN by independent particles, moved to HSE06's gap, without excitons, local fields, phonons or spin–orbit coupling", "program": "dft", "known_error": "Our tests don't cover a spectrum that fails its checks."}, "notes": ["In a magnet one shift for all transitions is crude, and those within an ion's own shell, which colour many such crystals, are missing.", "Coordinates of k are in the reciprocal axes of the conventional cell.", "The remaining notes are on the crystal's structure and ground state.", "r²SCAN can choose the wrong magnetic order, or give one to a crystal that really has none."], "caution": "Some of these results are doubtful; see the notes after them.", "values": {"refractive_index_at_589_nm": null, "onset_of_direct_absorption_at_1_per_μm_eV": null}, "structure": {"cell": {"a": 12.033, "c": 11.03}, "sites": [["Rb", "18f", 0.0272, 0.2352, 0.6441], ["Ru", "3a", 0, 0, 0], ["F", "18f", 0.0208, 0.2266, 0.3962], ["F", "18f", 0.0204, 0.1366, 0.9031]], "relaxed_in": "r²SCAN", "starting_structure": "a calculated one from the Alexandria database"}, "ground_state": {"method": "r²SCAN", "program": "dft", "energy_above_hull_meV_per_atom": 70, "magnetic_order": "ferromagnetic", "kind_of_order_is_decided_in_this_method": false}, "notes_on_the_results": {"notes": ["The unshifted direct gap is under 0.15 eV. The dipoles grow as one over that gap, and a shift doesn't shrink them, so the absorption near the edge can be far too high. So none of the figures in these notes is given as a value.", "Optical spectrum by independent particles, in the DFT code with r²SCAN, without excitons, local fields, phonons or spin–orbit coupling. Every transition is moved up by 0.04 eV, which makes the least direct gap 0.12 eV, as in HSE06. That is also its band gap, to within 0.02 eV.", "The transition across r²SCAN's least direct gap, at the zone-boundary point k = (0.5, 0.5, 0), is forbidden or nearly so: its Kane energy 2|p|²/m is under 0.01 eV. No transition at that point up to 3.0 eV higher has a mean Kane energy of 1 eV. But absorption is strong just above that gap, from transitions at other k-points, so this one doesn't describe the edge, which is given no Kane energy.", "Averaged over polarisations, absorption reaches 1 per μm (10⁴ cm⁻¹) at 0.12 eV, which is 0.01 eV above the band gap of 0.11 eV, and 10 per μm at 0.14 eV. At 589 nm (2.10 eV) there is none.", "Some polarisation reaches 1 per μm at 0.12 eV, and at 0.43 eV all of them do, a spread of 0.31 eV. By axis, it is first reached at 0.12 eV across c and 0.43 eV along c.", "Up to 7 eV, the mean ε₂, smoothed by 0.1 eV, has 5 peaks, of which the lowest in energy and the most prominent are 2.7 at 0.6 eV, 3.1 at 4.4 eV, 0.31 at 5.5 eV and 1.8 at 6.9 eV.", "With the ions held, the mean permittivity is 49.72 in the static limit, for a long-wave index of 7.05 and a birefringence of 6.828. At 589 nm the mean refractive index is 1.35 (1.30 across c and 1.44 along c), with a birefringence of 0.141. That photon's energy lies above the direct gap, so the index there is the real part of a complex one, and can change fast with the wavelength. The mean index rises by 0.1284 from 656 to 486 nm, for an Abbe number of 2.7, which doesn't count, since the crystal absorbs at or near those wavelengths.", "Sunlight (AM1.5G) offers 69.0 mA/cm² above the band gap of 0.11 eV, of which a film 500 nm thick on a mirror, with no reflection at its front, absorbs 24.7. With only the radiative loss of a perfect absorber with that gap, the film's efficiency would be 0.0%.", "The remaining notes are on the crystal's structure and ground state.", "The magnetic order is undecided, since the lowest states are too close to rank with confidence.", "The Ru ions lie on a symmetry axis and, by a rough count from the net moment, may have their d level partly filled. Uniform strains that split it led to no clearly lower state, but no run started from a Jahn–Teller distortion that alternates from ion to ion. So r²SCAN could have missed a gap that needs such a distortion, or an order of the orbitals or charges.", "Without a U, the gap in r²SCAN of a compound with moments on an open d shell can be several times too narrow.", "The ground state leaves out spin–orbit coupling, which is strong on Ru, and can change or remove the moments, and with them the order and any gap."]}, "run_times": {"this_property": ["HSE06 single point with band energies, 2 runs (19 atoms, 3×3×3 k-mesh, spin-polarised): 1.8 min (bands at 3 k-points) and 2.9 min (bands at 4 k-points) on 16 vCPUs (Intel Xeon).", "HSE06 single point with band energies (19 atoms, 3×3×3 k-mesh, bands at 4 k-points, spin-polarised): 93 s on 32 vCPUs (Intel Xeon).", "PBEsol+U single point, 6 runs (19 atoms, 2×2×2 k-mesh, spin-polarised): 13 to 32 s each on 4 vCPUs (Intel Xeon), summing to 2.6 min.", "PBEsol+U search for the lowest filling of the orbitals (19 atoms, 2×2×2 k-mesh, spin-polarised, light settings): 3.4 min on 4 vCPUs (Intel Xeon).", "r²SCAN single point with independent-particle optics (19 atoms, 224 k-points, 169 bands, k·p interpolation between the k-points, spin-polarised): 1.9 min on 16 vCPUs (Intel Xeon).", "r²SCAN single point with independent-particle optics (19 atoms, 224 k-points, 1 k-point for the optics, 29 empty bands, spin-polarised): 87 s on 16 vCPUs (Intel Xeon).", "Together these used 3.4 vCPU-hours."]}}